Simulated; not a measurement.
{"formula": "C4H8CuN4O8", "space_group": "C2/c", "property": "band gap", "method": {"name": "HSE06, without phonons or spin–orbit coupling", "program": "dft", "known_error": "In our tests on nine magnetic oxides of copper, HSE06's gap was always wider than the measured one, by 1.4 eV on average."}, "notes": ["Excitations within a partly filled d shell can absorb light far below this gap.", "Coordinates of k are in the reciprocal axes of the conventional cell.", "The remaining notes are on the crystal's structure and ground state.", "r²SCAN+rVV10 can choose the wrong magnetic order, or give one to a crystal that really has none."], "structure": {"cell": {"a": 11.714, "b": 11.385, "c": 7.411, "beta": 112.22}, "sites": [["Cu", "4c", 0.25, 0.25, 0], ["C", "4e", 0, 0.0297, 0.25], ["C", "4e", 0, 0.7945, 0.25], ["C", "8f", 0.1005, 0.0333, 0.8718], ["O", "8f", 0.1307, 0.2352, 0.5043], ["O", "8f", 0.1329, 0.4165, 0.415], ["O", "8f", 0.1394, 0.3641, 0.0621], ["O", "8f", 0.1977, 0.3734, 0.7218], ["N", "8f", 0.101, 0.1509, 0.8678], ["N", "8f", 0.1537, 0.3393, 0.5477], ["H", "4e", 0, 0.1246, 0.25], ["H", "4e", 0, 0.6998, 0.25], ["H", "8f", 0.1393, 0.4452, 0.0145], ["H", "8f", 0.1395, 0.3709, 0.1948], ["H", "8f", 0.1819, 0.0094, 0.4737]], "relaxed_in": "r²SCAN+rVV10", "starting_structure": "a measured one from the Crystallography Open Database"}, "values": {"band_gap_eV": 4.09, "gap_type": "indirect, but nearly direct", "valence_top_at": "zone-boundary point k = (0, 1, 0)", "conduction_bottom_at": "zone-boundary point k = (0.5, 0.5, 0)", "least_direct_gap_eV": 4.1, "least_direct_gap_at": "zone-boundary point k = (0, 1, 0)", "sizes_of_the_largest_moments_within_atomic_spheres_μB": {"Cu": 0.77}}, "ground_state": {"method": "r²SCAN+rVV10", "program": "dft", "energy_above_hull_meV_per_atom": 460, "band_gap_eV": 1.5, "magnetic_order": "antiferromagnetic"}, "notes_on_the_results": {"notes": ["The remaining notes are on the crystal's structure and ground state.", "Its volume ends 6% smaller than in the measured structure from which it began. The calculation leaves out thermal and zero-point expansion."]}, "run_times": {"this_property": ["HSE06 single point with band energies (50 atoms, 18 k-points, bands at 6 k-points, spin-polarised): 1.9 min on 16 vCPUs (AMD EPYC)."]}}